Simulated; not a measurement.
{"material": "amorphous HfAl₂O₅", "defect": "H in place of O", "method": "These results are calculated by density functional theory, in the hybrid HSE06 unless a key names another functional. The film is modelled by 6 periodic cells, with no surface, which were chosen from 8 for a low energy and a wide gap. First the learned potential PET-MAD-S 1.6 quenched them from the melt at about 70 K/ps, with springs to keep hot anions from pairing. r²SCAN then aged each by keeping whichever of over 100 local disturbances lowered it, and r²SCAN+rVV10 relaxed it to zero stress. Plain r²SCAN then relaxed its atoms once more. Each site is a random O atom of a cell. The film only relaxes about the defect, and isn't melted or annealed with it, so an impurity that was there during growth may be bonded otherwise. Our plane-wave PAW DFT code relaxed each charge at fixed volume and spin, first in r²SCAN (500 eV) from distorted starts and from the neighbouring charges' structures, and then in HSE06 (450 eV) from the best of those, at the k-point (¼, ¼, ¼), with Γ too for the band edges. Spin–orbit coupling and zero-point motion are left out. Charged cells have Kumagai and Oba's correction, and vertical levels that of Gake et al., both in our own code, with the film's dielectric constants from perturbation theory in r²SCAN, at Γ in one to three of its cells.", "known_error": "In our tests, mostly on vacancies, H and main-group guests in oxides and nitrides, a site's thermodynamic level in HSE06 moved by 0.05 eV in VASP at the same structures (root mean square), by 0.2 in a cell four times as large, and by 0.2 with 60% more starts, which moved a mean of six sites by 0.1. Most hardly moved, and a few by 1 eV or more. Those starts moved HSE06's vertical levels by 0.4 eV, and formation energies in both HSE06 and r²SCAN by 0.2, apart from two sites in Si₃N₄. Where we compared them, HSE06's gaps of such cells lay from about 1.5 eV under measured ones (SiO₂ and AlN) to about 1 over (Nb₂O₅), so whether a level near an edge is in a real film's gap isn't settled.", "check_against_measurements": "In HSE06, eleven vertical levels in amorphous oxides were 0.9 eV from measured absorption, photoemission and detrapping energies (root mean square), which misses our bar of 0.6, though an absorption also has the attraction that these leave out. The error in a change was 1.2 eV, against 2.1 for predicting none. HSE06's thermodynamic levels in two silicate glasses failed against redox potentials in melts: under 80% of pairs were in order, and changes were worse than predicting none. A melt compensates each charge and these cells don't, and the errors follow the defect's charge, by about 1 eV for each unit.", "definitions": "A level is the Fermi level at which two relaxed charges are equal in energy, whatever barrier lies between them. A vertical level keeps the atoms of its first charge, and has no attraction between electron and hole. Each method's edges are its own highest filled and lowest empty levels of the same cell with nothing added. They can be tail states, and they and the film's own traps can lie on the miscoordinated atoms that a fast quench leaves. U is the level at which a charge gains an electron less that at which it loses one. It is given only at sites where every carrier is on or beside the defect, so its mean needn't be the difference of the mean levels. A carrier counts as spread if under about half of it lies in a sphere of 15 atoms' volume. So small a cell can't hold a shallow, hydrogen-like state. A state with no unpaired electron is spin-restricted. Each method has its own state of each charge, which is the lowest that it found, except that one with a spread carrier has to be 0.7 eV lower to count, and one with a carrier trapped elsewhere 0.5 eV. Charges that weren't tried can be lower, as the film itself can trap further carriers. A bond is any contact within 0.45 Å of the covalent radii's sum that no third atom bridges at over 80°. Formation energies have the Fermi level at the method's own valence edge, and exchange atoms with H₂ molecules and O₂ molecules. They leave out what the glass itself gained, where undoing the defect shows a gain. An atom's spin or share is that in its Voronoi cell.", "charges_tried": ["+1", "0", "−1"], "site": "3 of 6", "place_angstrom": [4.77, 8.89, 3.0], "bonds_of_the_O_that_was_there_in_r2scan": "Al at 1.80, Al at 1.82, Al at 1.85 Å", "the_host_cells_atoms_by_number_of_bonds_in_r2scan": {"Al": {"4": 9, "5": 15, "6": 4}, "Hf": {"6": 4, "7": 8, "8": 2}, "O": {"2": 1, "3": 47, "4": 22}}, "structure_before_relaxing_made_from_the_r2scan_host": {"lattice_angstrom": [[10.481, 0.263, -0.038], [0.264, 10.59, -0.136], [-0.039, -0.135, 10.837]], "positions_angstrom": {"Al1": [2.54, 3.18, 4.39], "Al2": [7.61, 3.88, 3.61], "Al3": [4.09, 4.8, 6.17], "Al4": [2.14, 8.14, 10.09], "Al5": [4.67, 5.15, 3.28], "Al6": [9.76, 1.92, 10.57], "Al7": [1.59, 0.49, 8.94], "Al8": [3.72, 10.26, 3.5], "Al9": [9.7, 6.68, 6.04], "Al10": [6.31, 9.16, 2.06], "Al11": [3.95, 3.42, 10.56], "Al12": [9.69, 4.06, 1.84], "Al13": [10.24, 7.91, 8.89], "Al14": [7.59, 6.3, 1.47], "Al15": [4.96, 1.39, 8.42], "Al16": [0.6, 8.87, 3.81], "Al17": [2.54, 2.82, 7.79], "Al18": [7.03, 5.8, 5.54], "Al19": [2.71, 5.88, 8.88], "Al20": [3.35, 7.82, 2.44], "Al21": [9.65, 8.5, 0.91], "Al22": [8.26, 8.24, 3.76], "Al23": [1.1, 8.61, 6.72], "Al24": [0.82, 0.79, 4.53], "Al25": [1.73, 5.48, 1.15], "Al26": [1.81, 6.0, 4.28], "Al27": [3.59, 10.35, 6.35], "Al28": [10.05, 3.88, 5.13], "Hf29": [7.59, 8.49, 7.12], "Hf30": [4.67, 6.72, 10.85], "Hf31": [1.92, 1.95, 1.38], "Hf32": [9.55, 1.03, 7.12], "Hf33": [7.17, 3.52, 10.49], "Hf34": [4.58, 7.74, 7.24], "Hf35": [7.5, 0.05, 9.79], "Hf36": [8.48, 0.85, 2.29], "Hf37": [7.74, 6.49, 9.3], "Hf38": [5.11, 1.92, 2.23], "Hf39": [4.42, 10.18, 0.06], "Hf40": [10.28, 4.29, 8.42], "Hf41": [7.05, 3.12, 7.06], "Hf42": [6.4, 0.3, 5.38], "O43": [5.92, 7.19, 5.9], "O44": [7.96, 4.56, 1.71], "O45": [9.86, 8.2, 7.03], "O46": [2.31, 8.97, 3.36], "O47": [3.54, 5.99, 7.27], "O48": [9.78, 6.16, 9.02], "O49": [5.51, 3.45, 0.78], "O50": [1.46, 7.47, 8.39], "O51": [1.8, 4.37, 8.51], "O52": [10.19, 2.38, 1.48], "O53": [0.83, 7.2, 5.14], "O54": [5.82, 8.59, 0.39], "O55": [3.98, 3.45, 3.28], "O56": [5.61, 10.54, 9.31], "O57": [8.08, 6.46, 7.06], "O58": [5.83, 0.27, 1.38], "O59": [9.23, 0.88, 9.25], "O60": [10.29, 5.06, 6.48], "O61": [0.83, 10.07, 7.77], "O62": [8.57, 6.69, 4.64], "O63": [2.51, 3.87, 0.84], "O64": [0.13, 5.12, 1.5], "O65": [9.0, 2.91, 7.6], "O66": [8.76, 10.03, 0.68], "O67": [7.3, 4.57, 8.74], "O68": [1.02, 1.2, 10.51], "O69": [7.99, 1.82, 0.42], "O70": [9.35, 3.62, 10.21], "O71": [10.23, 0.31, 3.19], "O72": [5.78, 4.56, 6.37], "O73": [2.15, 6.3, 10.61], "O74": [7.14, 7.6, 2.54], "O75": [0.38, 8.28, 10.57], "O76": [5.58, 1.7, 6.75], "O77": [7.02, 2.29, 3.01], "O78": [7.91, 10.47, 7.52], "O79": [7.94, 1.5, 5.73], "O80": [2.9, 8.75, 6.54], "O81": [3.98, 2.82, 8.86], "O82": [4.47, 6.33, 1.99], "O83": [0.94, 2.09, 8.15], "O84": [2.09, 6.49, 2.61], "O85": [7.81, 9.14, 5.25], "O86": [3.59, 5.64, 4.64], "O87": [0.47, 9.8, 5.34], "O88": [3.74, 1.65, 11.16], "O89": [6.23, 7.64, 8.49], "O90": [0.09, 1.95, 5.62], "O91": [8.02, 4.15, 5.43], "O92": [2.73, 9.84, 9.73], "O93": [4.16, 5.06, 9.86], "O94": [9.83, 8.37, 2.75], "O95": [8.5, 8.55, 9.11], "O96": [3.12, 0.86, 7.83], "O97": [5.28, 9.72, 6.41], "O98": [4.96, 0.77, 4.01], "O99": [6.61, 2.11, 9.07], "O100": [3.21, 0.46, 2.07], "O101": [6.57, 5.88, 0.04], "O102": [3.09, 3.32, 6.12], "O103": [1.64, 2.03, 3.42], "O104": [3.3, 8.44, 0.77], "O105": [1.22, 4.37, 4.44], "O106": [2.6, 0.41, 5.05], "O107": [7.59, 10.04, 3.11], "O108": [8.67, 7.14, 0.4], "O109": [3.78, 7.56, 9.22], "O110": [6.33, 5.11, 3.8], "O111": [9.38, 3.67, 3.52], "H112": [4.77, 8.89, 3.0]}}, "gap_in_hse06_ev": 5.73, "gap_in_r2scan_ev": 4.53, "levels": [{"charges": "+1/0", "above_valence_edge_in_hse06_ev": 4.85, "below_conduction_edge_in_hse06_ev": 0.88, "above_valence_edge_in_r2scan_ev": 3.99, "notes_on_hse06": ["Here a carrier lies mainly on the film's atoms beyond the defect's first neighbours at charge 0, in a trap that the film has anyway or that the defect made."]}, {"charges": "0/−1", "above_valence_edge_in_hse06_ev": 5.13, "below_conduction_edge_in_hse06_ev": 0.6, "above_valence_edge_in_r2scan_ev": 4.33, "notes_on_hse06": ["Here a carrier lies mainly on the film's atoms beyond the defect's first neighbours at charge 0 and −1, in a trap that the film has anyway or that the defect made."]}], "states_in_hse06": [{"charge": "+1", "unpaired_electrons": 0, "lowest_of_the_charges_tried_at_fermi_levels": "below 4.85 eV", "formation_energy_in_hse06_ev": 1.3, "formation_energy_in_r2scan_ev": 2.34, "correction_included_in_hse06_ev": 0.07, "bonds_of_the_added_H": "Al at 1.74, Al at 1.82 Å", "unpaired_electrons_tried_in_either_method": [0], "starts": {"HSE06": 1, "r²SCAN": 7}, "largest_force_ev_per_angstrom": 0.03, "relaxed_positions_of_atoms_that_moved_over_0.15_angstrom": {"Al10": [6.93, 9.33, 1.59], "Hf36": [8.54, 0.98, 2.35], "O66": [8.54, 9.88, 0.76], "O74": [7.18, 7.72, 2.45], "H112": [4.6, 8.76, 3.16]}}, {"charge": "0", "unpaired_electrons": 1, "carriers": "some trapped elsewhere in the film", "lowest_of_the_charges_tried_at_fermi_levels": "above 4.85 eV and below 5.13 eV", "formation_energy_in_hse06_ev": 6.15, "formation_energy_in_r2scan_ev": 6.33, "bonds_of_the_added_H": "Al at 1.74, Al at 1.80 Å", "atoms_with_most_spin": [{"atom": "Hf38", "spin": 0.41, "from_the_added_atom_angstrom": 4.0, "bonds": "O at 2.06, O at 2.15, O at 2.17, O at 2.25, O at 2.29, O at 2.31, O at 2.33 Å"}, {"atom": "Hf31", "spin": 0.25, "from_the_added_atom_angstrom": 4.8, "bonds": "O at 2.05, O at 2.08, O at 2.08, O at 2.13, O at 2.14, O at 2.29 Å"}], "other_minima": [{"uncorrected_energy_over_this_in_hse06_ev": 0.75, "unpaired_electrons": 1}], "unpaired_electrons_tried_in_either_method": [1], "starts": {"HSE06": 4, "r²SCAN": 11}, "largest_force_ev_per_angstrom": 0.017, "relaxed_positions_of_atoms_that_moved_over_0.15_angstrom": {"Al10": [6.91, 9.34, 1.58], "Al16": [0.52, 9.04, 3.69], "Hf36": [8.46, 1.02, 2.33], "Hf38": [4.95, 1.9, 2.17], "O53": [0.86, 7.12, 5.29], "O55": [4.11, 3.55, 3.45], "O58": [5.89, 0.32, 1.23], "O66": [8.52, 9.88, 0.75], "O74": [7.18, 7.73, 2.46], "O98": [4.92, 0.63, 3.94], "O100": [3.26, 0.31, 2.01], "O110": [6.41, 5.24, 3.77], "H112": [4.55, 8.74, 3.22]}}, {"charge": "−1", "unpaired_electrons": 0, "carriers": "some trapped elsewhere in the film", "lowest_of_the_charges_tried_at_fermi_levels": "above 5.13 eV", "formation_energy_in_hse06_ev": 11.28, "formation_energy_in_r2scan_ev": 10.66, "correction_included_in_hse06_ev": 0.21, "bonds_of_the_added_H": "Al at 1.73, Al at 1.83 Å", "trapped_pairs": [{"what": "a pair of electrons", "mainly_on": [{"atom": "Al10", "share": 0.23, "from_the_added_atom_angstrom": 4.0, "bonds": "O at 1.85, O at 1.85, O at 1.89, O at 1.94 Å"}, {"atom": "Al8", "share": 0.23, "from_the_added_atom_angstrom": 3.0, "bonds": "O at 1.78, O at 1.83, O at 1.92, O at 1.95 Å"}]}], "other_minima": [{"uncorrected_energy_over_this_in_hse06_ev": 0.06, "unpaired_electrons": 2}], "unpaired_electrons_tried_in_either_method": [0, 2], "starts": {"HSE06": 2, "r²SCAN": 16}, "largest_force_ev_per_angstrom": 0.049, "relaxed_positions_of_atoms_that_moved_over_0.15_angstrom": {"Al1": [2.62, 3.41, 4.35], "Al3": [4.11, 4.68, 6.26], "Al16": [0.53, 9.12, 3.65], "Al20": [3.24, 7.78, 2.58], "Al26": [1.97, 6.16, 4.34], "O46": [2.19, 9.17, 3.11], "O53": [0.87, 7.16, 5.32], "O55": [4.02, 3.41, 3.13], "O64": [0.07, 5.13, 1.33], "O71": [10.2, 0.47, 3.2], "O86": [3.59, 5.22, 4.65], "H112": [3.3, 7.41, 4.27]}}]}